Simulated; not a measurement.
{"material": "CoGa₃ on InGaAs₂(001)", "family": "metallic compounds on III–V and II–VI semiconductors", "design": {"semiconductor": "InGaAs2", "face": "(001)", "contact": "CoGa3"}, "name": "CoGa₃ on InGaAs₂(001)", "semiconductor": "InGaAs2", "semiconductor_face": "(001)", "contact": "CoGa3", "contact_structure": "relaxed from COD 1536084", "contact_space_group": "P4_2/mnm", "spin": "none, so any magnetic order is left out", "terminating_element": null, "segregated_element": null, "method": "Periodic cells of alternating semiconductor and contact, each with two interfaces and its own orientation of the contact, which takes the strain. The learned potential PET-MAD chose each cell's endings and arrangement. Our DFT code then relaxed all but the semiconductor's middle in r²SCAN (PAW, 480 eV). A barrier joins r²SCAN's Fermi level to the bulk's HSE06 band edges through the electrostatic potential in that middle, with spin–orbit coupling in the valence edge. It and the interface energy are means of the cell's two interfaces. The interface energy is against the bulk semiconductor and the strained contact, whose strain energy is the learned potential's, at the chemical potentials given, which are in the middle of any range that is left free, and against the pure element for any added atoms. That with no reservoir has each cell at the potentials that favour it least, of those that the two crystals allow with the difference between the two mixed elements held as given. A relaxation has settled once its forces are under 0.12 eV/Å and the next step promises under 0.03 eV, or once they are under 0.35 eV/Å and two steps have gained under 0.03 eV.", "check_against_measurements": {"summary": "This method failed its comparison with measurements on such contacts. Against 47 published barriers of cleanly laid contacts on III–V crystals, nearly all pure metals and two on an antimony-covered face, it was 0.30 eV off (root mean square), and 0.19 eV too low on average. The difference between two contacts on one crystal was 0.22 eV off, which is worse than the 0.17 eV of predicting none, though the difference between two semiconductors under one metal did beat that. These compounds, the ordered alloys and interface energies are unchecked. So these values are this method's, and aren't known to be a real contact's.", "properties": {}}, "notes": ["arsenic's chemical potential is against its layers as r²SCAN relaxed them, which lie much further apart than in grey arsenic", "every interface is clean and at 0 K; the search lets the outer 3 to 4 Å of each crystal mix, which for a reactive metal can take up most or all of the contact, as that may be only 11 Å thick", "the search is short and can miss the lowest arrangement, and the barriers have no image lowering or band bending", "the k-mesh is shifted to leave out the zone's centre, so states at a band's very edge aren't sampled; a negative barrier means that the Fermi level lies in the band, and its size is rough", "VASP supplied the band edges' small steps from the k-mesh to the true extrema, and the spin–orbit shift", "the two mixed elements' chemical potentials differ as the energies of formation of InAs and GaAs do, or as nearly as the contact allows", "InGaAs₂ is an ordered crystal, which stands for the alloy with equal parts"], "caution": "Some of these results are doubtful; see the notes after them.", "electron_barrier_eV": -0.03, "hole_barrier_eV": 0.55, "hse06_band_gap_eV": 0.52, "interface_energy_J_per_m2": 0.81, "interface_energy_with_no_reservoir_J_per_m2": 0.84, "values_are": "means over the cells", "cells_without_a_result": 0, "barrier_standard_error_eV": 0.08, "barrier_standard_error_is": "from the 0.14 eV by which such a contact's cells usually scatter", "chemical_potentials_against_the_elements_eV": {"In": -0.06, "Ga": -0.19, "As": -0.66, "Co": -0.19}, "cells": [{"contact_face": "(001)", "contact_strains_percent": [-4.9, -4.9], "area_angstrom2": 69.0, "formula": "As28Co20Ga66In16", "electron_barrier_eV": -0.04, "hole_barrier_eV": 0.56, "interface_energy_J_per_m2": 0.77, "k_mesh": [4, 4, 1], "largest_force_eV_per_angstrom": 0.071, "relaxation_settled": true, "thickest_mixed_layer_angstrom": 0.0, "contact_atoms": 72, "contact_atoms_over_3.6_angstrom_from_the_semiconductors": 52, "structure_from_the_learned_potential": {"lattice_angstrom": [[8.308, 0.0, 0.0], [0.0, 8.308, 0.0], [-2.087, -0.289, 37.035]], "species": ["Ga", "Ga", "Ga", "Ga", "Ga", "Ga", "Ga", "Ga", "Co", "Co", "Co", "Co", "Ga", "Ga", "Ga", "Ga", "In", "In", "In", "In", "As", "As", "As", "As", "Ga", "Ga", "Ga", "Ga", "As", "As", "As", "As", "In", "In", "In", "In", "As", "As", "As", "As", "Ga", "Ga", "Ga", "Ga", "As", "As", "As", "As", "In", "In", "In", "In", "As", "As", "As", "As", "Ga", "Ga", "Ga", "Ga", "As", "As", "As", "As", "In", "In", "In", "In", "As", "As", "Ga", "As", "As", "Ga", "Ga", "Ga", "Ga", "Ga", "Co", "Co", "Co", "Co", "Ga", "Ga", "Ga", "Ga", "Ga", "Ga", "Ga", "Ga", "Co", "Co", "Ga", "Ga", "Ga", "Ga", "Co", "Co", "Ga", "Ga", "Ga", "Ga", "Ga", "Ga", "Ga", "Ga", "Ga", "Ga", "Co", "Co", "Ga", "Ga", "Co", "Co", "Ga", "Ga", "Ga", "Ga", "Ga", "Ga", "Ga", "Ga", "Co", "Co", "Ga", "Ga", "Ga", "Ga", "Co", "Co"], "cartesian_positions_angstrom": [[2.08, 4.445, -14.129], [6.234, 0.292, -14.129], [6.234, 2.892, -14.042], [2.08, 7.047, -14.042], [7.612, 5.703, -13.877], [3.458, 1.549, -13.878], [0.702, 1.548, -13.878], [4.856, 5.702, -13.878], [6.233, 7.003, -12.55], [2.079, 2.848, -12.55], [2.079, 0.202, -12.25], [6.233, 4.356, -12.25], [8.187, 7.929, -11.999], [4.033, 3.774, -11.999], [4.278, 7.935, -11.998], [0.124, 3.78, -11.998], [2.077, 6.852, -10.278], [6.231, 2.698, -10.278], [6.234, 6.058, -10.242], [2.079, 1.904, -10.242], [8.277, 2.062, -8.672], [4.123, 6.216, -8.672], [4.19, 2.061, -8.671], [0.036, 6.215, -8.671], [-0.026, -0.018, -7.289], [8.342, 4.136, -7.288], [4.188, -0.018, -7.288], [4.128, 4.136, -7.289], [6.236, 8.299, -5.91], [6.235, 4.162, -5.943], [2.081, 0.008, -5.943], [2.082, 4.145, -5.91], [6.231, 6.231, -4.323], [6.231, 2.077, -4.323], [2.077, 6.231, -4.323], [2.077, 2.077, -4.323], [0.0, 6.231, -2.726], [8.308, 2.077, -2.726], [4.154, 6.231, -2.726], [4.154, 2.077, -2.726], [0.0, 0.0, -1.363], [8.308, 4.154, -1.363], [4.154, 0.0, -1.363], [4.154, 4.154, -1.363], [6.231, 8.308, 0.0], [6.231, 4.154, 0.0], [2.077, 0.0, 0.0], [2.077, 4.154, 0.0], [6.231, 6.231, 1.597], [6.231, 2.077, 1.597], [2.077, 6.231, 1.597], [2.077, 2.077, 1.597], [0.0, 6.231, 3.195], [8.308, 2.077, 3.195], [4.154, 6.231, 3.195], [4.154, 2.077, 3.195], [0.0, 0.0, 4.557], [8.308, 4.154, 4.557], [4.154, 0.0, 4.557], [4.154, 4.154, 4.557], [6.212, 8.305, 5.931], [6.268, 4.137, 5.932], [2.096, 0.002, 5.932], [2.041, 4.138, 5.933], [6.185, 2.06, 7.558], [2.148, 6.226, 7.539], [6.149, 6.221, 7.542], [2.101, 2.063, 7.565], [8.294, 1.541, 9.178], [8.302, 6.688, 9.181], [4.148, 2.585, 9.238], [4.145, 5.453, 9.23], [4.15, 8.244, 9.33], [8.301, 4.54, 10.165], [6.105, 7.756, 10.86], [2.197, 7.776, 10.859], [2.189, 3.054, 10.866], [6.103, 3.064, 10.872], [8.303, -0.007, 10.98], [4.145, 4.141, 11.174], [4.147, 6.664, 11.216], [8.3, 2.595, 11.238], [2.731, 5.444, 12.654], [5.555, 5.44, 12.661], [6.97, 1.26, 12.723], [1.319, 1.259, 12.729], [8.304, 6.774, 12.837], [4.145, 2.601, 12.926], [4.146, 8.218, 12.973], [8.3, 4.117, 12.995], [1.275, 5.457, 14.534], [5.43, 1.292, 14.541], [2.103, 3.39, 14.525], [6.273, 7.544, 14.522], [2.018, 7.546, 14.525], [6.189, 3.389, 14.525], [7.022, 5.457, 14.536], [2.866, 1.294, 14.546], [4.149, -0.035, 16.14], [8.302, 4.141, 16.153], [4.147, 2.589, 16.172], [8.3, 6.75, 16.172], [2.848, 5.458, 16.284], [6.994, 1.302, 16.301], [5.45, 5.458, 16.287], [1.302, 1.304, 16.304], [2.071, 7.53, 17.93], [6.228, 3.386, 17.929], [4.147, 4.173, 17.92], [8.301, 0.021, 17.927], [2.064, 3.39, 17.931], [6.221, 7.533, 17.932], [4.148, 6.728, 17.917], [8.302, 2.577, 17.916], [2.845, 5.463, 19.553], [6.998, 1.311, 19.552], [5.444, 5.458, 19.558], [1.292, 1.306, 19.556], [4.147, 2.594, 19.672], [8.302, 6.748, 19.676], [4.146, -0.047, 19.711], [8.3, 4.106, 19.714], [1.271, 5.449, 21.286], [5.425, 1.295, 21.285], [2.109, 3.386, 21.374], [6.262, 7.54, 21.374], [2.029, 7.541, 21.375], [6.181, 3.387, 21.376], [7.025, 5.45, 21.288], [2.871, 1.296, 21.286]]}, "structure_relaxed_in_r2scan": {"lattice_angstrom": [[8.308, 0.0, 0.0], [0.0, 8.308, 0.0], [-2.085, -0.267, 37.06]], "species": ["Ga", "Ga", "Ga", "Ga", "Ga", "Ga", "Ga", "Ga", "Co", "Co", "Co", "Co", "Ga", "Ga", "Ga", "Ga", "In", "In", "In", "In", "As", "As", "As", "As", "Ga", "Ga", "Ga", "Ga", "As", "As", "As", "As", "In", "In", "In", "In", "As", "As", "As", "As", "Ga", "Ga", "Ga", "Ga", "As", "As", "As", "As", "In", "In", "In", "In", "As", "As", "As", "As", "Ga", "Ga", "Ga", "Ga", "As", "As", "As", "As", "In", "In", "In", "In", "As", "As", "Ga", "As", "As", "Ga", "Ga", "Ga", "Ga", "Ga", "Co", "Co", "Co", "Co", "Ga", "Ga", "Ga", "Ga", "Ga", "Ga", "Ga", "Ga", "Co", "Co", "Ga", "Ga", "Ga", "Ga", "Co", "Co", "Ga", "Ga", "Ga", "Ga", "Ga", "Ga", "Ga", "Ga", "Ga", "Ga", "Co", "Co", "Ga", "Ga", "Co", "Co", "Ga", "Ga", "Ga", "Ga", "Ga", "Ga", "Ga", "Ga", "Co", "Co", "Ga", "Ga", "Ga", "Ga", "Co", "Co"], "cartesian_positions_angstrom": [[2.078, 4.431, -14.134], [6.232, 0.27, -14.134], [6.232, 2.885, -14.123], [2.078, 7.04, -14.125], [7.624, 5.637, -13.883], [3.471, 1.481, -13.875], [0.685, 1.481, -13.875], [4.841, 5.637, -13.883], [6.232, 6.96, -12.613], [2.078, 2.81, -12.614], [2.078, 0.157, -12.317], [6.232, 4.313, -12.319], [8.217, 7.815, -12.08], [4.063, 3.665, -12.082], [4.248, 7.815, -12.08], [0.093, 3.665, -12.082], [2.078, 6.916, -10.255], [6.232, 2.764, -10.255], [6.232, 6.072, -10.3], [2.078, 1.918, -10.301], [8.283, 2.066, -8.687], [4.129, 6.219, -8.686], [4.18, 2.066, -8.687], [0.026, 6.22, -8.686], [-0.034, -0.016, -7.299], [8.343, 4.138, -7.299], [4.189, -0.016, -7.299], [4.12, 4.138, -7.298], [6.232, 8.303, -5.906], [6.232, 4.168, -5.946], [2.077, 0.014, -5.946], [2.077, 4.149, -5.906], [6.231, 6.231, -4.323], [6.231, 2.077, -4.323], [2.077, 6.231, -4.323], [2.077, 2.077, -4.323], [0.0, 6.231, -2.726], [8.308, 2.077, -2.726], [4.154, 6.231, -2.726], [4.154, 2.077, -2.726], [0.0, 0.0, -1.363], [8.308, 4.154, -1.363], [4.154, 0.0, -1.363], [4.154, 4.154, -1.363], [6.231, 8.308, 0.0], [6.231, 4.154, 0.0], [2.077, 0.0, 0.0], [2.077, 4.154, 0.0], [6.231, 6.231, 1.597], [6.231, 2.077, 1.597], [2.077, 6.231, 1.597], [2.077, 2.077, 1.597], [0.0, 6.231, 3.195], [8.308, 2.077, 3.195], [4.154, 6.231, 3.195], [4.154, 2.077, 3.195], [0.0, 0.0, 4.557], [8.308, 4.154, 4.557], [4.154, 0.0, 4.557], [4.154, 4.154, 4.557], [6.21, 8.308, 5.941], [6.267, 4.146, 5.93], [2.097, -0.0, 5.94], [2.04, 4.146, 5.93], [6.178, 2.078, 7.573], [2.145, 6.219, 7.562], [6.162, 6.218, 7.562], [2.123, 2.078, 7.573], [8.304, 1.663, 9.202], [8.307, 6.689, 9.18], [4.15, 2.53, 9.251], [4.154, 5.474, 9.251], [4.148, 8.241, 9.342], [8.306, 4.875, 10.698], [6.117, 7.732, 10.878], [2.18, 7.73, 10.877], [2.156, 3.17, 10.806], [6.144, 3.171, 10.806], [8.303, 0.069, 10.952], [4.15, 4.133, 11.171], [4.149, 6.646, 11.25], [8.304, 2.648, 11.26], [2.676, 5.437, 12.632], [5.621, 5.437, 12.633], [6.929, 1.288, 12.642], [1.37, 1.288, 12.641], [8.302, 6.641, 12.726], [4.148, 2.59, 12.901], [4.148, 8.167, 13.004], [8.302, 4.043, 13.135], [1.275, 5.449, 14.62], [5.452, 1.277, 14.504], [2.19, 3.426, 14.48], [6.338, 7.543, 14.426], [1.958, 7.543, 14.426], [6.106, 3.427, 14.48], [7.021, 5.449, 14.62], [2.844, 1.277, 14.505], [4.148, -0.047, 16.097], [8.302, 4.105, 16.164], [4.148, 2.595, 16.157], [8.302, 6.776, 16.174], [2.838, 5.432, 16.326], [6.982, 1.292, 16.285], [5.459, 5.432, 16.326], [1.313, 1.291, 16.285], [2.088, 7.552, 17.925], [6.223, 3.343, 17.94], [4.148, 4.135, 17.967], [8.302, -0.006, 17.946], [2.072, 3.344, 17.94], [6.208, 7.554, 17.925], [4.148, 6.726, 17.889], [8.302, 2.555, 17.9], [2.835, 5.444, 19.547], [6.999, 1.284, 19.567], [5.461, 5.444, 19.546], [1.297, 1.284, 19.567], [4.148, 2.574, 19.711], [8.302, 6.718, 19.678], [4.147, -0.102, 19.734], [8.302, 4.057, 19.723], [1.276, 5.416, 21.288], [5.429, 1.259, 21.295], [2.058, 3.332, 21.404], [6.225, 7.489, 21.402], [2.07, 7.489, 21.402], [6.238, 3.332, 21.405], [7.019, 5.416, 21.288], [2.866, 1.259, 21.295]]}}, {"contact_face": "(110)", "contact_strains_percent": [-2.7, -4.9], "area_angstrom2": 103.5, "formula": "As50Co25Ga101In30", "electron_barrier_eV": -0.03, "hole_barrier_eV": 0.55, "interface_energy_J_per_m2": 0.8, "k_mesh": [4, 2, 1], "largest_force_eV_per_angstrom": 0.075, "relaxation_settled": true, "thickest_mixed_layer_angstrom": 0.0, "contact_atoms": 101, "contact_atoms_over_3.6_angstrom_from_the_semiconductors": 68, "structure_from_the_learned_potential": {"lattice_angstrom": [[8.308, 0.0, 0.0], [0.0, 12.462, 0.0], [-2.034, 2.355, 40.927]], "species": ["Ga", "Ga", "Ga", "Ga", "Ga", "Ga", "Ga", "Ga", "Co", "Co", "Co", "Co", "Ga", "Ga", "Co", "Co", "Ga", "Ga", "Ga", "Ga", "Ga", "Ga", "Ga", "Ga", "Ga", "Ga", "Ga", "Ga", "Co", "Ga", "Co", "Ga", "As", "As", "In", "In", "In", "In", "In", "In", "As", "As", "As", "As", "As", "As", "Ga", "Ga", "Ga", "Ga", "Ga", "Ga", "As", "As", "As", "As", "As", "As", "In", "In", "In", "In", "In", "In", "As", "As", "As", "As", "As", "As", "Ga", "Ga", "Ga", "Ga", "Ga", "Ga", "As", "As", "As", "As", "As", "As", "In", "In", "In", "In", "In", "In", "As", "As", "As", "As", "As", "As", "Ga", "Ga", "Ga", "Ga", "Ga", "Ga", "As", "As", "As", "As", "As", "As", "In", "In", "In", "In", "In", "In", "As", "As", "As", "As", "As", "As", "Ga", "Ga", "Ga", "Ga", "Ga", "Ga", "As", "As", "As", "As", "As", "As", "In", "In", "In", "In", "In", "In", "Ga", "Ga", "Ga", "Ga", "Co", "Ga", "Ga", "Ga", "Co", "Co", "Ga", "Co", "Ga", "Ga", "Co", "Ga", "Ga", "Ga", "Co", "Ga", "Ga", "Co", "Ga", "Ga", "Ga", "Ga", "Ga", "Ga", "Ga", "Ga", "Ga", "Ga", "Co", "Co", "Ga", "Ga", "Ga", "Ga", "Co", "Co", "Ga", "Ga", "Ga", "Ga", "Ga", "Ga", "Co", "Co", "Ga", "Ga", "Ga", "Ga", "Ga", "Ga", "Co", "Co", "Ga", "Ga", "Ga", "Ga", "Ga", "Ga", "Ga", "Ga", "Co", "Co", "Ga", "Ga", "Ga", "Ga"], "cartesian_positions_angstrom": [[0.744, 0.605, -15.585], [3.402, 3.536, -15.585], [3.4, 0.606, -15.583], [0.744, 3.539, -15.582], [0.732, 6.863, -15.574], [3.41, 6.863, -15.576], [3.412, 9.744, -15.58], [0.733, 9.746, -15.578], [4.94, 5.199, -15.707], [4.94, 11.412, -15.712], [7.515, 5.199, -15.71], [7.515, 11.413, -15.714], [6.227, 0.631, -14.524], [6.23, 3.518, -14.526], [2.072, 2.073, -14.332], [2.072, 8.308, -14.288], [6.227, 6.774, -14.274], [6.23, 9.842, -14.28], [4.236, 5.155, -13.338], [8.215, 11.459, -13.34], [4.236, 11.452, -13.339], [8.213, 5.162, -13.335], [3.992, 2.081, -13.045], [0.15, 2.077, -13.046], [0.1, 8.31, -12.976], [4.045, 8.314, -12.983], [2.069, 10.116, -12.679], [2.075, 6.504, -12.679], [6.226, 2.076, -12.672], [2.066, 3.852, -12.441], [6.227, 8.311, -12.489], [2.074, 0.3, -12.438], [6.223, 12.289, -11.923], [6.224, 4.331, -11.922], [6.233, 9.917, -10.478], [6.231, 6.712, -10.478], [2.086, 2.08, -10.296], [2.081, 10.276, -10.084], [2.082, 6.345, -10.086], [6.237, 2.081, -10.139], [4.262, 10.37, -8.685], [8.207, 10.372, -8.687], [4.261, 6.255, -8.686], [8.207, 6.255, -8.689], [0.044, 2.082, -8.63], [4.122, 2.083, -8.629], [-0.01, -0.014, -7.29], [8.299, 4.179, -7.292], [8.306, 8.314, -7.28], [4.172, 12.449, -7.29], [4.172, 4.177, -7.289], [4.16, 8.312, -7.276], [6.235, 0.0, -5.917], [6.236, 4.154, -5.917], [6.234, 8.308, -5.913], [2.082, 12.449, -5.937], [2.081, 4.168, -5.938], [2.078, 8.308, -5.926], [6.231, 10.385, -4.323], [6.231, 2.077, -4.323], [6.231, 6.231, -4.323], [2.077, 10.385, -4.323], [2.077, 2.077, -4.323], [2.077, 6.231, -4.323], [0.0, 10.385, -2.726], [8.308, 2.077, -2.726], [8.308, 6.231, -2.726], [4.154, 10.385, -2.726], [4.154, 2.077, -2.726], [4.154, 6.231, -2.726], [0.0, 0.0, -1.363], [8.308, 4.154, -1.363], [8.308, 8.308, -1.363], [4.154, 12.462, -1.363], [4.154, 4.154, -1.363], [4.154, 8.308, -1.363], [6.231, 0.0, 0.0], [6.231, 4.154, 0.0], [6.231, 8.308, 0.0], [2.077, 12.462, 0.0], [2.077, 4.154, 0.0], [2.077, 8.308, 0.0], [6.231, 10.385, 1.597], [6.231, 2.077, 1.597], [6.231, 6.231, 1.597], [2.077, 10.385, 1.597], [2.077, 2.077, 1.597], [2.077, 6.231, 1.597], [0.0, 10.385, 3.195], [8.308, 2.077, 3.195], [8.308, 6.231, 3.195], [4.154, 10.385, 3.195], [4.154, 2.077, 3.195], [4.154, 6.231, 3.195], [0.0, 0.0, 4.557], [8.308, 4.154, 4.557], [8.308, 8.308, 4.557], [4.154, 12.462, 4.557], [4.154, 4.154, 4.557], [4.154, 8.308, 4.557], [6.227, 0.0, 5.933], [6.231, 4.153, 5.916], [6.232, 8.289, 5.935], [2.082, 12.467, 5.933], [2.078, 4.155, 5.917], [2.077, 8.29, 5.935], [2.074, 10.379, 7.509], [6.224, 10.376, 7.511], [6.223, 2.09, 7.518], [2.078, 2.094, 7.521], [6.236, 6.206, 7.536], [2.065, 6.208, 7.537], [8.305, 10.397, 9.109], [8.304, 2.103, 9.117], [4.149, 10.342, 9.124], [4.152, 6.17, 9.143], [4.152, 2.138, 9.136], [8.304, 6.174, 9.151], [4.156, 0.016, 10.376], [8.306, 8.299, 10.421], [0.006, 0.033, 10.439], [4.151, 8.237, 10.479], [-0.001, 4.106, 10.576], [4.158, 4.166, 10.624], [2.136, 12.466, 11.802], [6.185, 0.019, 11.8], [6.244, 8.272, 11.812], [2.054, 8.232, 11.818], [2.052, 4.142, 12.006], [6.258, 4.163, 12.018], [1.84, 10.332, 13.33], [6.44, 10.362, 13.357], [1.499, 6.291, 13.521], [6.123, 2.031, 13.584], [2.171, 2.019, 13.585], [6.586, 6.345, 13.561], [8.306, 0.335, 13.933], [4.161, 9.207, 14.978], [4.185, 12.022, 15.066], [4.109, 5.769, 15.037], [0.013, 10.747, 15.012], [4.156, 3.261, 15.194], [6.989, 9.148, 16.038], [1.367, 9.154, 16.048], [5.456, 1.376, 16.229], [2.915, 1.356, 16.232], [1.459, 12.067, 16.214], [5.446, 7.484, 16.267], [6.906, 12.078, 16.237], [1.374, 5.897, 16.264], [2.939, 7.521, 16.325], [7.069, 2.946, 16.269], [1.311, 2.939, 16.278], [7.077, 5.931, 16.272], [0.042, 4.446, 17.549], [4.202, 9.054, 17.65], [4.191, 12.314, 17.692], [0.032, 10.64, 17.634], [4.2, 6.01, 17.696], [4.186, 2.779, 17.744], [6.273, 4.422, 18.52], [6.252, 10.61, 18.471], [6.346, 1.307, 18.469], [6.342, 7.574, 18.466], [2.11, 4.423, 18.532], [2.125, 10.613, 18.467], [2.026, 1.298, 18.467], [2.046, 7.574, 18.491], [4.193, 4.419, 19.43], [4.188, 10.667, 19.411], [0.032, 12.188, 19.419], [0.035, 5.963, 19.442], [0.036, 2.894, 19.427], [0.034, 9.117, 19.433], [1.317, 1.308, 20.75], [1.32, 7.543, 20.763], [5.501, 2.939, 20.781], [5.488, 9.174, 20.767], [2.88, 2.938, 20.78], [2.883, 9.182, 20.767], [5.504, 12.131, 20.756], [5.502, 5.906, 20.766], [7.067, 1.31, 20.752], [7.062, 7.543, 20.758], [2.881, 12.135, 20.758], [2.883, 5.909, 20.769], [0.037, 12.184, 22.076], [0.036, 5.95, 22.082], [0.037, 2.905, 22.077], [0.035, 9.131, 22.085], [4.192, 4.429, 22.116], [4.192, 10.661, 22.124], [2.131, 4.428, 23.062], [2.116, 10.659, 23.034], [2.015, 1.289, 23.031], [2.016, 7.559, 23.038], [6.251, 4.43, 23.065], [6.265, 10.658, 23.036], [6.367, 1.292, 23.032], [6.365, 7.56, 23.036], [0.037, 4.427, 23.91], [0.036, 10.66, 23.915], [4.192, 12.236, 23.895], [4.191, 6.104, 23.773], [4.191, 2.757, 23.775], [4.191, 9.09, 23.904]]}, "structure_relaxed_in_r2scan": {"lattice_angstrom": [[8.308, 0.0, 0.0], [0.0, 12.462, 0.0], [-2.041, 2.385, 40.981]], "species": ["Ga", "Ga", "Ga", "Ga", "Ga", "Ga", "Ga", "Ga", "Co", "Co", "Co", "Co", "Ga", "Ga", "Co", "Co", "Ga", "Ga", "Ga", "Ga", "Ga", "Ga", "Ga", "Ga", "Ga", "Ga", "Ga", "Ga", "Co", "Ga", "Co", "Ga", "As", "As", "In", "In", "In", "In", "In", "In", "As", "As", "As", "As", "As", "As", "Ga", "Ga", "Ga", "Ga", "Ga", "Ga", "As", "As", "As", "As", "As", "As", "In", "In", "In", "In", "In", "In", "As", "As", "As", "As", "As", "As", "Ga", "Ga", "Ga", "Ga", "Ga", "Ga", "As", "As", "As", "As", "As", "As", "In", "In", "In", "In", "In", "In", "As", "As", "As", "As", "As", "As", "Ga", "Ga", "Ga", "Ga", "Ga", "Ga", "As", "As", "As", "As", "As", "As", "In", "In", "In", "In", "In", "In", "As", "As", "As", "As", "As", "As", "Ga", "Ga", "Ga", "Ga", "Ga", "Ga", "As", "As", "As", "As", "As", "As", "In", "In", "In", "In", "In", "In", "Ga", "Ga", "Ga", "Ga", "Co", "Ga", "Ga", "Ga", "Co", "Co", "Ga", "Co", "Ga", "Ga", "Co", "Ga", "Ga", "Ga", "Co", "Ga", "Ga", "Co", "Ga", "Ga", "Ga", "Ga", "Ga", "Ga", "Ga", "Ga", "Ga", "Ga", "Co", "Co", "Ga", "Ga", "Ga", "Ga", "Co", "Co", "Ga", "Ga", "Ga", "Ga", "Ga", "Ga", "Co", "Co", "Ga", "Ga", "Ga", "Ga", "Ga", "Ga", "Co", "Co", "Ga", "Ga", "Ga", "Ga", "Ga", "Ga", "Ga", "Ga", "Co", "Co", "Ga", "Ga", "Ga", "Ga"], "cartesian_positions_angstrom": [[0.726, 0.627, -15.585], [3.42, 3.526, -15.58], [3.421, 0.627, -15.585], [0.728, 3.527, -15.58], [0.714, 6.887, -15.564], [3.433, 6.886, -15.564], [3.434, 9.725, -15.567], [0.714, 9.725, -15.568], [4.94, 5.197, -15.736], [4.937, 11.417, -15.738], [7.516, 5.197, -15.736], [7.519, 11.417, -15.738], [6.227, 0.681, -14.585], [6.229, 3.474, -14.58], [2.074, 2.073, -14.345], [2.074, 8.308, -14.284], [6.227, 6.823, -14.322], [6.228, 9.79, -14.326], [4.266, 5.175, -13.349], [8.188, 11.438, -13.356], [4.268, 11.436, -13.356], [8.187, 5.178, -13.347], [4.003, 2.082, -13.07], [0.145, 2.081, -13.07], [0.104, 8.305, -12.954], [4.044, 8.306, -12.953], [2.073, 10.127, -12.684], [2.074, 6.489, -12.683], [6.228, 2.077, -12.681], [2.073, 3.845, -12.48], [6.228, 8.311, -12.487], [2.074, 0.307, -12.487], [6.227, 12.31, -11.949], [6.226, 4.308, -11.943], [6.232, 9.91, -10.512], [6.231, 6.712, -10.512], [2.078, 2.073, -10.327], [2.077, 10.296, -10.079], [2.077, 6.319, -10.078], [6.232, 2.078, -10.154], [4.271, 10.38, -8.676], [8.192, 10.38, -8.676], [4.271, 6.238, -8.676], [8.191, 6.238, -8.676], [0.041, 2.077, -8.632], [4.114, 2.077, -8.632], [-0.013, -0.017, -7.286], [8.295, 4.173, -7.287], [8.309, 8.309, -7.286], [4.168, 12.446, -7.286], [4.168, 4.172, -7.287], [4.154, 8.309, -7.286], [6.232, 0.004, -5.912], [6.232, 4.15, -5.912], [6.232, 8.308, -5.914], [2.078, 12.451, -5.933], [2.077, 4.166, -5.933], [2.077, 8.308, -5.923], [6.231, 10.385, -4.323], [6.231, 2.077, -4.323], [6.231, 6.231, -4.323], [2.077, 10.385, -4.323], [2.077, 2.077, -4.323], [2.077, 6.231, -4.323], [0.0, 10.385, -2.726], [8.308, 2.077, -2.726], [8.308, 6.231, -2.726], [4.154, 10.385, -2.726], [4.154, 2.077, -2.726], [4.154, 6.231, -2.726], [0.0, 0.0, -1.363], [8.308, 4.154, -1.363], [8.308, 8.308, -1.363], [4.154, 12.462, -1.363], [4.154, 4.154, -1.363], [4.154, 8.308, -1.363], [6.231, 0.0, 0.0], [6.231, 4.154, 0.0], [6.231, 8.308, 0.0], [2.077, 12.462, 0.0], [2.077, 4.154, 0.0], [2.077, 8.308, 0.0], [6.231, 10.385, 1.597], [6.231, 2.077, 1.597], [6.231, 6.231, 1.597], [2.077, 10.385, 1.597], [2.077, 2.077, 1.597], [2.077, 6.231, 1.597], [0.0, 10.385, 3.195], [8.308, 2.077, 3.195], [8.308, 6.231, 3.195], [4.154, 10.385, 3.195], [4.154, 2.077, 3.195], [4.154, 6.231, 3.195], [0.0, 0.0, 4.557], [8.308, 4.154, 4.557], [8.308, 8.308, 4.557], [4.154, 12.462, 4.557], [4.154, 4.154, 4.557], [4.154, 8.308, 4.557], [6.227, -0.014, 5.923], [6.231, 4.138, 5.908], [6.233, 8.28, 5.928], [2.081, 12.451, 5.923], [2.078, 4.139, 5.908], [2.076, 8.28, 5.928], [2.074, 10.365, 7.512], [6.235, 10.363, 7.514], [6.223, 2.068, 7.509], [2.086, 2.071, 7.512], [6.233, 6.19, 7.525], [2.075, 6.191, 7.527], [8.309, 10.37, 9.121], [8.308, 2.04, 9.092], [4.154, 10.314, 9.112], [4.156, 6.147, 9.128], [4.156, 2.109, 9.115], [8.308, 6.13, 9.115], [4.161, -0.011, 10.36], [8.31, 8.241, 10.403], [0.006, 0.003, 10.489], [4.152, 8.211, 10.473], [-0.001, 4.047, 10.527], [4.158, 4.133, 10.603], [2.168, 12.421, 11.816], [6.156, -0.031, 11.818], [6.256, 8.191, 11.786], [2.05, 8.17, 11.789], [2.041, 4.064, 11.943], [6.269, 4.081, 11.954], [1.815, 10.258, 13.324], [6.528, 10.274, 13.325], [1.583, 6.196, 13.49], [6.028, 1.99, 13.617], [2.311, 1.982, 13.613], [6.613, 6.23, 13.519], [8.325, 0.372, 13.991], [4.168, 9.284, 14.982], [4.19, 11.905, 15.388], [4.14, 5.814, 15.007], [0.023, 10.755, 15.002], [4.169, 3.321, 15.252], [6.984, 9.188, 16.028], [1.364, 9.176, 16.033], [5.479, 1.386, 16.284], [2.892, 1.378, 16.284], [1.496, 12.039, 16.208], [5.431, 7.564, 16.343], [6.876, 12.047, 16.221], [1.357, 5.976, 16.234], [2.946, 7.585, 16.365], [7.067, 2.984, 16.304], [1.319, 2.994, 16.299], [7.064, 6.004, 16.252], [0.036, 4.52, 17.54], [4.195, 9.232, 17.572], [4.186, 12.493, 17.916], [0.031, 10.659, 17.624], [4.188, 5.989, 17.634], [4.184, 2.814, 17.764], [6.255, 4.498, 18.498], [6.247, 10.632, 18.481], [6.423, 1.348, 18.486], [6.322, 7.632, 18.499], [2.117, 4.504, 18.509], [2.128, 10.626, 18.472], [1.941, 1.346, 18.478], [2.057, 7.627, 18.508], [4.188, 4.452, 19.442], [4.186, 10.703, 19.454], [0.032, 12.178, 19.45], [0.031, 5.934, 19.516], [0.033, 3.024, 19.501], [0.034, 9.16, 19.447], [1.307, 1.354, 20.78], [1.319, 7.57, 20.776], [5.502, 2.974, 20.779], [5.476, 9.194, 20.796], [2.875, 2.972, 20.778], [2.89, 9.2, 20.797], [5.507, 12.181, 20.777], [5.493, 5.943, 20.779], [7.068, 1.355, 20.783], [7.054, 7.571, 20.774], [2.872, 12.185, 20.774], [2.885, 5.947, 20.783], [0.033, 12.152, 22.053], [0.032, 5.984, 22.128], [0.034, 2.95, 22.118], [0.032, 9.213, 22.063], [4.188, 4.452, 22.148], [4.187, 10.703, 22.144], [2.135, 4.462, 23.106], [2.115, 10.686, 23.066], [1.985, 1.277, 23.066], [1.978, 7.63, 23.076], [6.24, 4.463, 23.106], [6.259, 10.685, 23.066], [6.391, 1.28, 23.067], [6.396, 7.631, 23.075], [0.033, 4.461, 23.958], [0.033, 10.69, 23.966], [4.188, 12.229, 23.959], [4.187, 6.198, 23.739], [4.187, 2.715, 23.737], [4.187, 9.156, 23.959]]}}, {"contact_face": "(100)", "contact_strains_percent": [6.3, 2.6], "area_angstrom2": 86.3, "formula": "As35Co24Ga88In20", "electron_barrier_eV": -0.04, "hole_barrier_eV": 0.56, "interface_energy_J_per_m2": 0.87, "rough_electron_barriers_at_the_semiconductors_upper_and_lower_faces_from_the_field_in_its_middle_eV": [-0.12, 0.04], "k_mesh": [4, 4, 1], "largest_force_eV_per_angstrom": 0.086, "relaxation_settled": true, "thickest_mixed_layer_angstrom": 0.0, "contact_atoms": 92, "contact_atoms_over_3.6_angstrom_from_the_semiconductors": 70, "structure_from_the_learned_potential": {"lattice_angstrom": [[4.154, 8.308, 0.0], [-8.308, 4.154, 0.0], [4.032, 1.399, 39.938]], "species": ["Ga", "Ga", "Ga", "Ga", "Co", "Co", "Ga", "Ga", "Ga", "Ga", "Co", "Co", "Ga", "Ga", "Ga", "Ga", "Ga", "Ga", "Co", "Ga", "Ga", "Co", "In", "In", "In", "In", "In", "As", "As", "As", "As", "As", "Ga", "Ga", "Ga", "Ga", "Ga", "As", "As", "As", "As", "As", "In", "In", "In", "In", "In", "As", "As", "As", "As", "As", "Ga", "Ga", "Ga", "Ga", "Ga", "As", "As", "As", "As", "As", "In", "In", "In", "In", "In", "As", "As", "As", "As", "As", "Ga", "Ga", "Ga", "Ga", "Ga", "As", "As", "As", "As", "As", "In", "In", "In", "In", "In", "As", "As", "As", "As", "As", "Ga", "Ga", "Ga", "Ga", "Ga", "Ga", "Ga", "Co", "Ga", "Co", "Ga", "Ga", "Ga", "Ga", "Ga", "Co", "Co", "Ga", "Ga", "Ga", "Ga", "Co", "Co", "Ga", "Ga", "Ga", "Ga", "Co", "Co", "Ga", "Ga", "Ga", "Ga", "Ga", "Ga", "Ga", "Ga", "Ga", "Ga", "Ga", "Ga", "Co", "Co", "Co", "Co", "Ga", "Ga", "Ga", "Ga", "Ga", "Ga", "Ga", "Ga", "Ga", "Ga", "Ga", "Ga", "Co", "Co", "Co", "Co", "Ga", "Ga", "Ga", "Ga", "Ga", "Ga", "Ga", "Ga", "Ga", "Ga", "Ga", "Ga", "Co", "Co"], "cartesian_positions_angstrom": [[-3.434, 6.725, -14.974], [-4.475, 9.814, -14.959], [2.683, 8.854, -14.891], [-2.41, 3.545, -14.9], [-2.025, 8.886, -14.93], [-0.035, 2.66, -14.931], [-6.161, 7.503, -14.251], [-5.203, 4.353, -14.205], [1.099, 6.426, -14.099], [-0.029, 9.745, -13.938], [-4.06, 8.246, -13.265], [-1.996, 2.035, -13.06], [-2.716, 10.358, -12.924], [-1.584, 7.501, -12.908], [0.41, 1.164, -12.917], [-0.472, 4.035, -12.86], [-4.569, 6.217, -12.249], [2.456, 4.987, -12.098], [-5.959, 4.204, -12.102], [1.377, 8.3, -12.123], [-3.566, 3.614, -12.008], [0.312, 6.15, -12.008], [-2.032, 5.68, -10.611], [-1.968, 1.912, -10.335], [-2.026, 10.881, -10.194], [-6.263, 5.67, -10.053], [2.037, 6.732, -9.973], [-4.039, 6.245, -8.757], [-0.156, 6.22, -8.699], [0.054, 10.36, -8.694], [-4.096, 10.417, -8.637], [-0.018, 2.092, -8.615], [-4.098, 4.177, -7.334], [-4.148, 8.275, -7.326], [-0.003, 0.006, -7.218], [0.02, 4.193, -7.277], [-0.064, 8.313, -7.301], [-6.188, 4.16, -5.933], [2.098, 4.151, -5.941], [2.039, 8.299, -5.928], [-2.059, 4.154, -5.923], [-2.103, 8.315, -5.92], [-2.077, 10.385, -4.323], [-6.231, 6.231, -4.323], [2.077, 6.231, -4.323], [-2.077, 2.077, -4.323], [-2.077, 6.231, -4.323], [-4.154, 2.077, -2.726], [-4.154, 6.231, -2.726], [-4.154, 10.385, -2.726], [0.0, 2.077, -2.726], [0.0, 6.231, -2.726], [-4.154, 4.154, -1.363], [-4.154, 8.308, -1.363], [0.0, 0.0, -1.363], [0.0, 4.154, -1.363], [0.0, 8.308, -1.363], [-6.231, 4.154, 0.0], [2.077, 4.154, 0.0], [2.077, 8.308, 0.0], [-2.077, 4.154, 0.0], [-2.077, 8.308, 0.0], [-2.077, 10.385, 1.597], [-6.231, 6.231, 1.597], [2.077, 6.231, 1.597], [-2.077, 2.077, 1.597], [-2.077, 6.231, 1.597], [-4.154, 2.077, 3.195], [-4.154, 6.231, 3.195], [-4.154, 10.385, 3.195], [0.0, 2.077, 3.195], [0.0, 6.231, 3.195], [-4.154, 4.154, 4.557], [-4.154, 8.308, 4.557], [0.0, 0.0, 4.557], [0.0, 4.154, 4.557], [0.0, 8.308, 4.557], [-6.227, 4.131, 5.936], [2.08, 4.191, 5.936], [2.079, 8.325, 5.93], [-2.086, 4.168, 5.933], [-2.075, 8.238, 5.921], [-2.088, 2.096, 7.514], [-2.033, 10.309, 7.489], [-6.153, 6.244, 7.491], [2.068, 6.279, 7.551], [-2.083, 6.199, 7.592], [0.022, 2.151, 9.08], [-4.15, 10.242, 9.125], [0.018, 10.354, 9.158], [-0.002, 6.351, 9.232], [-4.125, 6.219, 9.274], [-7.629, 4.109, 10.008], [-4.899, 4.097, 10.289], [0.753, 4.218, 10.344], [-0.727, 8.416, 10.566], [-5.009, 8.195, 10.676], [-3.022, 9.982, 11.722], [-2.583, 7.032, 11.752], [-0.321, 6.001, 11.741], [-1.539, 3.941, 11.944], [-6.437, 3.994, 12.02], [-0.382, 0.869, 12.124], [0.64, 8.23, 12.788], [1.67, 4.987, 12.837], [-5.701, 6.13, 12.852], [-4.498, 2.828, 12.858], [-4.223, 8.225, 12.989], [-2.113, 2.021, 13.141], [-1.032, 5.901, 13.92], [-3.132, 11.935, 14.052], [-0.014, 2.765, 14.052], [-2.103, 8.875, 14.067], [-6.206, 7.608, 14.829], [0.032, 9.626, 14.835], [-4.792, 9.713, 14.801], [-3.798, 6.717, 14.804], [2.427, 8.725, 14.856], [-2.686, 3.496, 14.88], [-2.085, 5.515, 15.996], [-4.183, 11.686, 16.063], [0.41, 4.704, 16.001], [-1.634, 10.858, 16.051], [-6.803, 5.579, 16.016], [-0.542, 7.624, 16.005], [-5.23, 7.92, 16.92], [-3.158, 1.655, 16.927], [-4.198, 4.803, 16.902], [2.042, 6.843, 16.984], [-2.544, 7.01, 17.809], [-0.464, 0.775, 17.824], [-3.611, 10.219, 17.843], [-1.548, 4.009, 17.806], [-6.299, 4.082, 17.836], [-0.084, 6.156, 17.854], [-4.22, 8.228, 19.003], [-2.149, 2.012, 18.994], [-5.703, 6.094, 18.986], [0.517, 8.166, 19.021], [1.598, 4.902, 19.013], [-4.616, 2.835, 19.001], [-0.04, 2.703, 19.904], [-2.112, 8.938, 19.916], [-7.298, 3.749, 19.913], [-1.111, 5.824, 19.909], [-4.748, 9.704, 20.82], [-2.688, 3.479, 20.822], [-3.778, 6.738, 20.832], [2.473, 8.821, 20.817], [-6.235, 7.557, 20.816], [-0.008, 9.653, 20.838], [-2.092, 5.485, 21.982], [-4.155, 11.72, 21.979], [0.391, 4.648, 21.965], [-1.7, 10.873, 22.021], [-6.836, 5.562, 21.988], [-0.622, 7.654, 22.009], [-5.293, 7.887, 22.924], [-3.136, 1.67, 22.917], [-4.193, 4.78, 22.923], [2.037, 6.872, 22.866], [-2.627, 6.989, 23.774], [-0.462, 0.764, 23.841], [-3.708, 10.224, 23.804], [-1.535, 3.937, 23.764], [-6.314, 4.114, 23.805], [-0.043, 6.137, 23.759]]}, "structure_relaxed_in_r2scan": {"lattice_angstrom": [[4.154, 8.308, 0.0], [-8.308, 4.154, 0.0], [3.994, 1.39, 40.002]], "species": ["Ga", "Ga", "Ga", "Ga", "Co", "Co", "Ga", "Ga", "Ga", "Ga", "Co", "Co", "Ga", "Ga", "Ga", "Ga", "Ga", "Ga", "Co", "Ga", "Ga", "Co", "In", "In", "In", "In", "In", "As", "As", "As", "As", "As", "Ga", "Ga", "Ga", "Ga", "Ga", "As", "As", "As", "As", "As", "In", "In", "In", "In", "In", "As", "As", "As", "As", "As", "Ga", "Ga", "Ga", "Ga", "Ga", "As", "As", "As", "As", "As", "In", "In", "In", "In", "In", "As", "As", "As", "As", "As", "Ga", "Ga", "Ga", "Ga", "Ga", "As", "As", "As", "As", "As", "In", "In", "In", "In", "In", "As", "As", "As", "As", "As", "Ga", "Ga", "Ga", "Ga", "Ga", "Ga", "Ga", "Co", "Ga", "Co", "Ga", "Ga", "Ga", "Ga", "Ga", "Co", "Co", "Ga", "Ga", "Ga", "Ga", "Co", "Co", "Ga", "Ga", "Ga", "Ga", "Co", "Co", "Ga", "Ga", "Ga", "Ga", "Ga", "Ga", "Ga", "Ga", "Ga", "Ga", "Ga", "Ga", "Co", "Co", "Co", "Co", "Ga", "Ga", "Ga", "Ga", "Ga", "Ga", "Ga", "Ga", "Ga", "Ga", "Ga", "Ga", "Co", "Co", "Co", "Co", "Ga", "Ga", "Ga", "Ga", "Ga", "Ga", "Ga", "Ga", "Ga", "Ga", "Ga", "Ga", "Co", "Co"], "cartesian_positions_angstrom": [[-3.414, 6.742, -14.986], [-4.441, 9.791, -14.999], [2.684, 8.886, -14.925], [-2.392, 3.538, -14.912], [-2.025, 8.91, -14.96], [0.0, 2.632, -14.957], [-6.141, 7.509, -14.288], [-5.234, 4.314, -14.226], [1.151, 6.418, -14.158], [-0.02, 9.763, -13.983], [-4.054, 8.236, -13.251], [-1.999, 2.031, -13.052], [-2.722, 10.347, -12.925], [-1.561, 7.522, -12.928], [0.425, 1.127, -12.945], [-0.45, 4.046, -12.918], [-4.529, 6.209, -12.235], [2.44, 4.981, -12.103], [-5.931, 4.216, -12.098], [1.372, 8.271, -12.146], [-3.554, 3.628, -12.012], [0.324, 6.144, -12.106], [-1.932, 5.743, -10.596], [-1.973, 1.876, -10.348], [-2.045, 10.858, -10.209], [-6.275, 5.652, -10.044], [1.92, 6.672, -9.965], [-4.026, 6.251, -8.761], [-0.186, 6.229, -8.535], [0.048, 10.344, -8.689], [-4.148, 10.414, -8.664], [-0.031, 2.102, -8.602], [-4.108, 4.176, -7.353], [-4.159, 8.279, -7.342], [-0.011, -0.003, -7.236], [0.018, 4.181, -7.221], [-0.072, 8.328, -7.246], [-6.196, 4.158, -5.939], [2.106, 4.148, -5.92], [2.044, 8.304, -5.913], [-2.08, 4.147, -5.908], [-2.131, 8.326, -5.9], [-2.077, 10.385, -4.323], [-6.231, 6.231, -4.323], [2.077, 6.231, -4.323], [-2.077, 2.077, -4.323], [-2.077, 6.231, -4.323], [-4.154, 2.077, -2.726], [-4.154, 6.231, -2.726], [-4.154, 10.385, -2.726], [0.0, 2.077, -2.726], [0.0, 6.231, -2.726], [-4.154, 4.154, -1.363], [-4.154, 8.308, -1.363], [0.0, 0.0, -1.363], [0.0, 4.154, -1.363], [0.0, 8.308, -1.363], [-6.231, 4.154, 0.0], [2.077, 4.154, 0.0], [2.077, 8.308, 0.0], [-2.077, 4.154, 0.0], [-2.077, 8.308, 0.0], [-2.077, 10.385, 1.597], [-6.231, 6.231, 1.597], [2.077, 6.231, 1.597], [-2.077, 2.077, 1.597], [-2.077, 6.231, 1.597], [-4.154, 2.077, 3.195], [-4.154, 6.231, 3.195], [-4.154, 10.385, 3.195], [0.0, 2.077, 3.195], [0.0, 6.231, 3.195], [-4.154, 4.154, 4.557], [-4.154, 8.308, 4.557], [0.0, 0.0, 4.557], [0.0, 4.154, 4.557], [0.0, 8.308, 4.557], [-6.228, 4.128, 5.924], [2.073, 4.199, 5.928], [2.078, 8.33, 5.908], [-2.083, 4.172, 5.913], [-2.072, 8.236, 5.916], [-2.08, 2.102, 7.498], [-2.023, 10.309, 7.488], [-6.168, 6.246, 7.481], [2.046, 6.295, 7.546], [-2.076, 6.184, 7.595], [0.022, 2.176, 9.076], [-4.158, 10.275, 9.074], [0.031, 10.38, 9.137], [-0.018, 6.404, 9.217], [-4.135, 6.247, 9.239], [-7.655, 4.121, 9.995], [-4.86, 4.128, 10.305], [0.784, 4.261, 10.327], [-0.714, 8.474, 10.616], [-5.014, 8.216, 10.671], [-2.948, 9.935, 11.696], [-2.57, 7.013, 11.754], [-0.35, 5.936, 11.709], [-1.534, 3.894, 11.891], [-6.451, 3.973, 11.969], [-0.396, 0.814, 12.167], [0.68, 8.221, 12.771], [1.672, 5.056, 12.875], [-5.756, 6.119, 12.855], [-4.497, 2.789, 12.834], [-4.219, 8.235, 12.97], [-2.1, 2.027, 13.125], [-1.021, 5.902, 13.894], [-3.057, 11.911, 14.04], [-0.016, 2.765, 14.084], [-2.102, 8.878, 14.084], [-6.196, 7.588, 14.831], [0.033, 9.643, 14.833], [-4.802, 9.722, 14.783], [-3.812, 6.713, 14.775], [2.411, 8.705, 14.842], [-2.682, 3.469, 14.886], [-2.111, 5.512, 15.955], [-4.173, 11.687, 16.037], [0.415, 4.702, 15.985], [-1.626, 10.848, 16.079], [-6.803, 5.566, 16.015], [-0.558, 7.628, 15.997], [-5.234, 7.925, 16.916], [-3.159, 1.629, 16.931], [-4.201, 4.802, 16.905], [2.05, 6.843, 16.958], [-2.538, 7.018, 17.79], [-0.451, 0.782, 17.814], [-3.596, 10.222, 17.841], [-1.538, 4.006, 17.784], [-6.298, 4.082, 17.862], [-0.067, 6.16, 17.846], [-4.22, 8.232, 19.001], [-2.138, 2.007, 18.992], [-5.705, 6.091, 19.006], [0.522, 8.162, 19.035], [1.598, 4.908, 19.024], [-4.613, 2.832, 19.015], [-0.041, 2.707, 19.919], [-2.11, 8.933, 19.918], [-7.314, 3.734, 19.93], [-1.099, 5.822, 19.904], [-4.751, 9.7, 20.842], [-2.685, 3.474, 20.828], [-3.775, 6.744, 20.836], [2.468, 8.818, 20.835], [-6.242, 7.564, 20.84], [-0.014, 9.645, 20.865], [-2.101, 5.484, 21.976], [-4.171, 11.716, 22.007], [0.385, 4.65, 22.0], [-1.709, 10.856, 22.055], [-6.863, 5.567, 22.009], [-0.642, 7.649, 22.036], [-5.308, 7.876, 22.956], [-3.131, 1.656, 22.937], [-4.203, 4.794, 22.914], [2.032, 6.875, 22.931], [-2.62, 6.98, 23.794], [-0.464, 0.791, 23.871], [-3.71, 10.19, 23.812], [-1.53, 3.919, 23.753], [-6.29, 4.122, 23.838], [-0.058, 6.141, 23.819]]}}], "notes_on_the_results": {"notes": ["at electron barriers under 0.17 eV the Fermi level is inside r²SCAN's own conduction band, whose electrons may hold the barrier up", "along (001) this ordered alloy is a stack of pure planes, and the search tried only three of each face's four endings, so which parent compound's layer meets the contact, and a surplus of up to a plane, may come from that limit or from only a slight preference", "the calculated gap is 0.2 to 0.4 eV narrower than the measured one"]}, "run_times": ["structure search with the learned potential PET-MAD, 5 runs (130 to 206 atoms): 591 to 1,356 s each on 16 vCPUs (AMD EPYC, Intel Xeon).", "r²SCAN relaxation in our DFT code, 2 runs (130 to 167 atoms): 417 to 523 s each on 16 vCPUs (AMD EPYC).", "r²SCAN single point in our DFT code (130 atoms): 1,414 s on 16 vCPUs (AMD EPYC).", "r²SCAN relaxation in our DFT code (206 atoms): 490 s on 60 vCPUs (Intel Xeon).", "r²SCAN single point in our DFT code, 2 runs (167 to 206 atoms): 191 to 248 s each on 60 vCPUs (AMD EPYC)."]}